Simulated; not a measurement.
{"formula": "TiRh3", "space_group": "Pm-3m", "property": "sound speeds, the Debye temperature, and rough estimates of the thermal conductivity", "method": {"name": "Christoffel's equation for sound, starting from the crystal as relaxed in r²SCAN", "program": "VASP 6.6.1", "run_in": "r²SCAN", "by_quantity": ["Debye temperature, longitudinal speed of sound, transverse speed of sound: r²SCAN, from the elastic constants"], "in_general": "The elastic constants, from strained cells in the ground state's own method, give the speeds and the Debye temperature. Cahill's model gives the conductivity of a glass, and Slack's formula a rough one for the crystal, with no scattering calculated and the anharmonicity guessed from Poisson's ratio. In our test on 51 measured crystals, with r²SCAN's elastic constants, Slack's was typically off by a factor of 2.6, either way. The ground state's own program gives the stresses. Our own scripts fit the elastic constants to them, and apply the published formulas."}, "values": {"longitudinal_sound_speed_of_a_polycrystal_in_km/s": 6.41, "shear_sound_speed_of_a_polycrystal_in_km/s": 3.61, "Debye_mean_of_the_sound_speeds_in_km/s": 3.99, "highest_sound_speed_in_any_direction_in_km/s": 6.79, "lowest_sound_speed_in_any_direction_in_km/s": 2.99, "acoustic_impedance_of_a_polycrystal_in_MRayl": 68.0, "Debye_temperature_from_the_elastic_constants_in_K": 493, "least_lattice_thermal_conductivity_at_300_K_by_Cahill's_model_in_W/(m_K)": 1.1, "lattice_thermal_conductivity_at_300_K_by_Slack's_formula_in_W/(m_K)": null}, "structure": {"cell": {"a": 3.821}, "sites": [["Ti", "1a", 0, 0, 0], ["Rh", "3c", 0, 0.5, 0.5]], "relaxed_in": "r²SCAN", "starting_structure": "a measured one from the Crystallography Open Database"}, "notes_on_the_results": {"notes": ["Sound, from the elastic constants by VASP's r²SCAN: in a polycrystal 6.41 km/s lengthwise and 3.61 in shear, from a bulk modulus of 251 GPa, a shear modulus of 139 GPa and a density of 10.61 g/cm³. Its acoustic impedance is 68.0 MRayl.", "The three waves' speeds in km/s are 5.96, 4.11 and 4.11 along a. Over all directions they range from 2.99 to 6.79.", "Debye temperature: 493 K, from a mean speed of 3.99 km/s, which is over the single crystal's directions and weights the slowest waves most.", "Cahill's model gives 1.10 W/(m K) at 300 K for the conductivity that its lattice would have as a glass, which is roughly the least that it could have.", "In r²SCAN it is a metal, whose electrons carry and scatter heat, so Slack's estimate is left out."]}, "run_times": {"this_calculation": ["The learned potential PET-OMat, finite-difference Hessian to precondition DFT's relaxation, 2 runs (4 atoms): 1 s each on 4 vCPUs (Intel Xeon).", "VASP, r²SCAN relaxation in a fixed cell for the elastic constants, 2 runs (4 atoms, 19×19×19 k-mesh, 1 step): 4.5 to 6.0 min each on 32 vCPUs.", "Together these used 5.6 vCPU-hours."]}}